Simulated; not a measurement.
{"step": "Ge–H → bare Ge + H in a nearby bond, in a cell of charge +1", "site": "a dangling bond on Ge, backed by three Ge", "place": "0.7 Å into the Ge from interface 2, the lower (001) face of Ge under HfO₂", "stack": "HfO₂ on Ge(001)", "series": ["H that leaves one passivated site, to end in a nearby bond (at H107, a dangling bond on Ge, backed by three Ge) in a stack of HfO₂ on Ge(001), by the charge", "the step X–H → bare X + H in a nearby bond, in a cell of charge +1 (X is the site's own atom), at the dangling bonds in a stack of HfO₂ on Ge(001)"], "model": "The clean cell has 215 atoms and is 11.4 × 11.4 Å in the plane. It repeats 15 Å of Ge and 13 Å of amorphous HfO₂, with no vacuum. The cell is a periodic stack of 15 Å of Ge(001), at its own r²SCAN lattice in the plane, and 13 Å of amorphous HfO₂, of about 10.0 g/cm³. The channel's two faces have 24 Ge–O and 4 Ge–H bonds, and 2 Ge–Ge between their own atoms. The film has just enough oxygen to close every shell. The learned potentials NEP89 and PET-MAD melted the film and cooled it over about 160 ps, with restraints that kept the faces' chosen bonds, the layers and a small dipole, and kept it from crystallising. It was chosen from several such quenches for a clean gap and a weak field in the channel, in r²SCAN. r²SCAN made and undid 12 defects in it, to let it settle, and relaxed its atoms and its period. A real interface has many local structures, and this is only one model.", "method": "Plane-wave PAW DFT in our DFT code, with waves that fade out about a cutoff of 510 eV and end at 561, the one k-point (¼, ¼, ¼) and 0.01 eV of Gaussian smearing. A model of springs sketched routes for this step, with its possible partners and the sides from which they meet. A learned potential followed those, and proposed 2 routes. The meta-GGA r²SCAN took a single point at each one's top, and relaxed the ends of each, with all atoms free in a fixed lattice. It ran a climbing-image nudged elastic band of five inner images on 2 of them, and the one with about the lowest top is given, with a preference for the named bonds and for low ends. The values in the screened hybrid HSE06 and the double range-separated hybrid HISS are single points on r²SCAN's structures. A charge's periodic images are removed by this study's own solution of Komsa and Pasquarello's model for layered dielectrics. A band edge is the bulk's in the same functional, lined up by the potential in its layer. Every functional's start, top and end were solved with a search for lower electronic states. This is one step at one site of one model, and another mechanism can be lower. The energies have no vibrations, tunnelling or temperature.", "known_errors": "Against 10 measured activation energies of H₂'s reaction with dangling bonds and of the H's loss, with zero-point terms, HSE06 was 0.35 eV off on average (16% of their size). That missed our marks, but beat predicting no change between like cases. The others' mean misses were: HISS 0.36 eV (17%), r²SCAN 0.39 eV (18%). At the Si and Ge of a channel, its barriers counted from H₂ in the gas were on average 0.33 eV too low (21%), and its energies to free an H atom 0.48 eV too high (18%). Some of the measured barriers count from H₂ dissolved in the oxide, which could move that first error by 0.1 eV (6%) either way. Those are all in Si, SiGe, SiC or SiO₂, and no other material's, passivant's or step's energy was checked. This stack's HSE06 barrier for holes from Ge into amorphous HfO₂, as a mean over its interfaces, is 0.86 eV (32%) under the median of 6 laboratories' measurements, which span 0.6 eV. This stack's HSE06 barrier for electrons from Ge into amorphous HfO₂, as a mean over its interfaces, is 1.05 eV (53%) over the median of 3 laboratories' measurements. In 162 cases drawn at random, a wider search from another seed found a top over 0.1 eV lower in r²SCAN for 11, by up to 1.05 eV (65% of its barrier). In 124 cases, VASP's r²SCAN barrier on the same structures differed by 0.01 eV on average (0.9%).", "notes": ["In r²SCAN the program warned that an end may lie above its minimum, which would make the barrier from it too low.", "In r²SCAN the path dips at least 0.08 eV under its end on that side of the top, so the barrier from that dip is higher.", "The hybrids' values are single points on r²SCAN's path.", "In HSE06, HISS and r²SCAN throughout the step a carrier stays in the stack's own bands, or on atoms further from the site, so the reacting atoms have another charge than the cell's, and the energies have no correction."], "conventions": "The reaction energy is the end's less the start's. Each is this route's own local minimum, with the reactants or the products side by side, and their lowest form can lie well under it. Atoms keep their numbers in the clean stack, but for added ones and the site's own H, which follow those, and z runs across the layers. Each near atom is given in one periodic image, so a bond may cross the cell's edge. An IAO charge is an atom's charge in our DFT code's intrinsic atomic orbitals. This thin cell's gap is wider than the bulk's, so it can hold a carrier on atoms that it would leave in a thick layer.", "bonds_in_r²SCAN": {"broken": ["Ge2–Ge10", "Ge5–H216"], "formed": ["Ge2–H216", "Ge10–H216"]}, "barrier_eV": {"HSE06": 1.67, "HISS": 1.91, "r²SCAN": 1.64}, "reverse_barrier_eV": {"HSE06": 0.34, "HISS": 0.39, "r²SCAN": 0.38}, "reaction_energy_eV": {"HSE06": 1.33, "HISS": 1.52, "r²SCAN": 1.26}, "agreement_of_the_functionals": {"spread_of_the_barrier": "0.27 eV, or 16% of HSE06's barrier", "all_give_the_reaction_energy_one_sign": true}, "paths": {"r²SCAN": {"distance_along_it_angstrom": [0.0, 1.15, 1.93, 3.73, 4.91, 6.67, 8.3], "uncorrected_energy_eV": [0.0, 0.33, 1.22, 1.05, 1.64, 1.18, 1.26], "lengths_angstrom": {"Ge2–Ge10": [2.43, 2.44, 2.46, 2.43, 2.72, 3.23, 3.23], "Ge2–H216": [4.26, 3.48, 3.0, 2.98, 2.0, 1.64, 1.64], "Ge5–H216": [1.54, 1.53, 1.57, 1.73, 2.23, 3.45, 3.45], "Ge10–H216": [3.36, 2.79, 2.09, 1.67, 1.61, 1.67, 1.67]}}}, "hydrogen's_vibrations_in_r²SCAN": {"moving_atoms_with_all_others_held": ["H216"], "harmonic_modes_per_cm": {"start": [536, 565, 2011], "top": ["448i", 558, 1712], "end": [539, 708, 1901]}, "zero_point_energy_to_add_eV": {"barrier": {"H": -0.052, "D": -0.037}, "reverse_barrier": {"H": -0.054, "D": -0.038}, "reaction_energy": {"H": 0.002, "D": 0.002}}}, "rates": {"about": "Estimates as (kT/h) exp(−barrier/kT), with any zero-point term above, and with no entropy or tunnelling. They are for atoms that already lie as at that end, so the supply of a reactant isn't in them. A barrier under 0.15 eV has none, nor has a path with no top between its ends, or an end that is held or that lies over a dip. The isotope ratio is from the harmonic partition functions of the modes above. An error of 0.1 eV is a factor of 18 at 125 °C, and of 6 at 400 °C.", "forward at 125 °C": {"log10_per_second": {"HSE06": -7.6, "HISS": -10.6, "r²SCAN": -7.2}, "spread_in_decades": 3.4, "rate_over_that_with_D_for_every_moving_H": 1.8}, "forward at 400 °C": {"log10_per_second": {"HSE06": 1.0, "HISS": -0.8, "r²SCAN": 1.3}, "spread_in_decades": 2.1, "rate_over_that_with_D_for_every_moving_H": 1.6}, "reverse at 125 °C": {"log10_per_second": {"HSE06": 9.3, "HISS": 8.7, "r²SCAN": 8.8}, "spread_in_decades": 0.6, "rate_over_that_with_D_for_every_moving_H": 1.8}, "reverse at 400 °C": {"log10_per_second": {"HSE06": 11.0, "HISS": 10.6, "r²SCAN": 10.7}, "spread_in_decades": 0.4, "rate_over_that_with_D_for_every_moving_H": 1.6}}, "electrons_in_HSE06": {"gap of Ge, eV": 0.67, "start": {"iao_charges": {"H216": -0.03, "Ge5": 0.06, "Ge2": 0.94, "Ge10": -0.07}, "hirshfeld_spins": {"Ge75": 0.03, "Ge86": 0.03, "Ge87": 0.03, "Ge78": 0.03}}, "top": {"iao_charges": {"H216": 0.06, "Ge5": -0.03, "Ge2": 0.96, "Ge10": -0.01}, "hirshfeld_spins": {"Ge75": 0.03, "Ge60": 0.03, "Ge78": 0.03, "Ge86": 0.03}}, "end": {"iao_charges": {"H216": -0.13, "Ge5": -0.09, "Ge2": 1.1, "Ge10": 0.13}, "hirshfeld_spins": {"Ge75": 0.03, "Ge86": 0.03, "Ge87": 0.03, "Ge60": 0.02}}}, "ends_in_r²SCAN": {"start": [{"atom": "H216", "bonds_angstrom": {"Ge5": 1.541}}, {"atom": "Ge5", "bonds_angstrom": {"H216": 1.541, "Ge10": 2.433, "Ge13": 2.441, "Ge4": 2.533}, "bond_angles_degrees": [104.8, 105.3, 106.3, 112.3, 113.7, 113.7]}, {"atom": "Ge2", "bonds_angstrom": {"O104": 1.722, "O102": 1.823, "Ge10": 2.429, "Ge11": 2.444}, "bond_angles_degrees": [102.8, 104.9, 109.8, 112.6, 113.0, 113.8]}, {"atom": "Ge10", "bonds_angstrom": {"Ge2": 2.429, "Ge5": 2.433, "Ge21": 2.447, "Ge18": 2.452}, "bond_angles_degrees": [98.0, 105.5, 108.6, 110.6, 111.4, 121.2]}], "end": [{"atom": "H216", "bonds_angstrom": {"Ge2": 1.644, "Ge10": 1.669}, "bond_angles_degrees": [154.8]}, {"atom": "Ge5", "bonds_angstrom": {"Ge10": 2.474, "Ge13": 2.556, "Ge4": 2.612}, "bond_angles_degrees": [80.8, 92.8, 94.4]}, {"atom": "Ge2", "bonds_angstrom": {"H216": 1.644, "O104": 1.699, "O102": 1.781, "Ge11": 2.409}, "bond_angles_degrees": [99.3, 100.5, 101.4, 114.7, 116.1, 119.6]}, {"atom": "Ge10", "bonds_angstrom": {"H216": 1.669, "Ge18": 2.456, "Ge21": 2.467, "Ge5": 2.474}, "bond_angles_degrees": [86.4, 92.8, 111.1, 111.3, 114.8, 129.3]}]}, "near_atoms_in_r²SCAN_angstrom": {"start": {"H216": [1.53, 1.57, -1.25], "Ge10": [0.13, 0.11, 1.44], "Ge2": [-1.39, -1.23, 0.1], "Ge5": [1.05, 1.96, 0.16], "O104": [-0.61, -2.25, -1.04], "O102": [-2.43, 0.04, -0.71], "Ge21": [1.58, -1.41, 2.7], "Ge18": [-1.29, 1.4, 2.95], "O206": [-0.9, 0.55, -3.36], "Ge4": [-0.76, 3.74, 0.16], "Ge1": [-3.69, 1.19, -0.02], "Ge13": [2.86, 2.83, 1.54], "Ge11": [-2.79, -2.72, 1.44], "Hf182": [-0.33, -3.33, -2.73], "O106": [-1.4, 4.1, -1.39], "O121": [2.69, 0.78, -3.55], "O108": [4.49, -0.25, -1.31], "Hf129": [-0.15, 2.36, -4.31], "O213": [-3.73, -0.99, -3.16], "Ge26": [0.13, 2.86, 4.3], "Ge29": [3.0, -0.02, 4.19], "O111": [0.88, 3.87, -3.51], "Hf199": [4.23, 1.61, -2.67], "Ge23": [1.56, 4.33, 2.97], "H105": [-3.71, -4.14, -1.42], "O110": [4.63, 3.27, -1.34], "Ge8": [4.09, 4.25, 0.02], "Ge3": [-4.38, -3.8, -0.1], "O101": [2.69, 5.21, -0.67], "O176": [3.38, 3.68, -3.56]}, "top, those over 0.1 Å from the start": {"H216": [0.0, 0.0, 0.0], "Ge10": [0.26, 0.23, 1.57], "Ge2": [-1.5, -1.32, 0.19], "Ge5": [1.2, 1.85, -0.34], "O104": [-0.71, -2.3, -0.99], "O102": [-2.54, -0.07, -0.58], "Ge18": [-1.39, 1.43, 2.93], "O206": [-1.18, 0.51, -3.36], "Ge4": [-0.73, 3.57, 0.04], "Ge1": [-3.77, 1.12, 0.0], "Ge13": [2.73, 2.69, 1.49], "Ge11": [-2.82, -2.82, 1.56], "Hf182": [-0.41, -3.39, -2.66], "O106": [-1.57, 3.9, -1.43], "O121": [2.97, 0.69, -3.3], "O108": [4.63, -0.42, -1.26], "Hf129": [-0.29, 2.41, -4.24], "O213": [-3.63, -1.17, -3.19], "O111": [0.68, 3.89, -3.32], "Hf199": [4.55, 1.41, -2.45], "H105": [-3.55, -4.26, -1.31], "Ge8": [4.01, 4.17, 0.06], "Ge3": [-4.32, -3.93, -0.04], "O176": [3.25, 3.8, -3.64]}, "end, those over 0.1 Å from the start": {"H216": [-0.6, -0.75, 1.03], "Ge10": [0.45, 0.43, 1.55], "Ge2": [-1.67, -1.44, -0.01], "Ge5": [1.21, 1.85, -0.33], "Ge4": [-0.65, 3.63, 0.09], "Ge13": [2.75, 2.74, 1.51], "Ge11": [-2.91, -2.85, 1.49], "Ge3": [-4.47, -3.87, -0.13]}}, "other_routes_in_r²SCAN": ["Its top lies 0.33 eV over the given one's."], "run_times": ["r²SCAN relaxation in our DFT code (215 atoms): 202 s on 16 vCPUs (AMD EPYC).", "r²SCAN single point with a search for lower states in our DFT code, 4 runs (215 atoms): 225 to 373 s each on 32 vCPUs (AMD EPYC, Intel Xeon).", "sketches of the reaction's routes from a model of springs: 7 s on 2 vCPUs (AMD EPYC).", "searches for saddles and their ends with a learned potential, and not DFT (215 atoms): 21 s on one shared H100.", "r²SCAN single point in our DFT code, 2 runs (215 atoms): 166 to 230 s each on 16 vCPUs (AMD EPYC).", "r²SCAN relaxation of a reaction's end in our DFT code, 4 runs (215 atoms): 620 to 1,531 s each on 16 vCPUs (Intel Xeon, Intel Xeon Platinum 8488C).", "r²SCAN elastic band in our DFT code, 2 runs (215 atoms): 2,013 to 5,819 s each on 32 vCPUs (AMD EPYC, Intel Xeon).", "HSE06 single point with a search for lower states in our DFT code, 3 runs (215 atoms): 80 s each on one H100.", "HSE06 single point with a search for lower states in our DFT code (215 atoms): 63 s on one H200.", "HISS single point with a search for lower states in our DFT code, 4 runs (215 atoms): 88 to 94 s each on one H100.", "r²SCAN displacements of hydrogen in our DFT code, 3 runs (215 atoms): 707 to 3,132 s each on 16 vCPUs (AMD EPYC, Intel Xeon)."]}